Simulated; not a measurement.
{"formula": "Hf3TiSn2C2", "space_group": "P3m1", "property": "Mössbauer parameters", "of": {"nucleus": "119Sn"}, "method": {"name": "r²SCAN", "program": "dft", "known_error": "In our tests its isomer shifts missed 27 measured ones by 0.12 mm/s on average, and its splittings were typically a quarter off, and too large for tin(II)."}, "notes": ["The parameters are for atoms at rest. Velocities are for the γ ray of 23.87 keV. The splitting has the sign of eQVzz, for the excited level's tabulated quadrupole moment Q of −132 mb (Stone, IAEA, INDC(NDS)-0833, 2021). A site's number counts its element's sites in the structure's order.", "The isomer shift is against CaSnO₃ or SnO₂, from the density at the nucleus by a straight line that is fitted to the measured shifts of 27 sites. How well it ranks similar crystals hasn't been tested.", "Spin–orbit coupling is left out, which can move the gradients at and beside Hf and Sn. In our tests it moved some heavy elements' by next to nothing, and Bi's in Bi₂Se₃ by over half."], "values": {"sites": {"Sn1": {"isomer_shift_mm_per_s": 2.04, "quadrupole_splitting_mm_per_s": 2.44, "Vzz_1e21_V_per_m2": -29.4, "asymmetry": 0, "Vzz_axis": "along c"}, "Sn2": {"isomer_shift_mm_per_s": 2.0, "quadrupole_splitting_mm_per_s": 2.33, "Vzz_1e21_V_per_m2": -28.1, "asymmetry": 0, "Vzz_axis": "along c"}}, "mean_isomer_shift_mm_per_s": 2.02}, "structure": {"cell": {"a": 3.294, "c": 14.254}, "sites": [["Hf", "1a", 0, 0, 0], ["Hf", "1a", 0, 0, 0.3366], ["Hf", "1b", "1/3", "2/3", 0.51], ["Ti", "1b", "1/3", "2/3", 0.8378], ["Sn", "1a", 0, 0, 0.679], ["Sn", "1b", "1/3", "2/3", 0.1685], ["C", "1c", "2/3", "1/3", 0.4234], ["C", "1c", "2/3", "1/3", 0.9136]], "relaxed_in": "r²SCAN", "starting_structure": "a calculated one from the Open Quantum Materials Database"}, "ground_state": {"method": "r²SCAN", "program": "dft", "energy_above_hull_meV_per_atom": 14, "magnetic_order": "none"}, "notes_on_the_results": {"notes": ["By Löwdin's projections, Sn1's valence shell holds 1.44 s and 2.88 p electrons, of which the p orbital along the axis of Vzz holds 1.22 electrons, and the two across it 0.83 each on average; Sn2's valence shell holds 1.39 s and 2.84 p electrons, of which the p orbital along the axis of Vzz holds 1.20 electrons, and the two across it 0.82 each on average. These counts move charge from anions to cations, so they compare only between sites with like neighbours, and to about 0.03 electron. In our tests such counts followed large changes of a gradient, but not always those of about 10%. In a few test crystals an s electron was worth about +3.6 mm/s of shift, and a p electron −0.4."]}, "run_times": {"this_property": ["r²SCAN single point with electric field gradients, 2 runs (8 atoms): 16 s (1,805 k-points) and 34 s (3,750 k-points) on 16 vCPUs (AMD EPYC).", "r²SCAN single point (8 atoms, 900 k-points): 59 s on 4 vCPUs (AMD EPYC).", "Together these used 17 vCPU-minutes."]}}